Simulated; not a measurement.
{"formula": "BaTe3O8", "space_group": "C2/c", "property": "Seebeck coefficient against doping and temperature", "of": {"carriers": "electrons"}, "method": {"name": "Boltzmann equation at a constant relaxation time, on HSE06's bands with spin–orbit coupling, as our own script fitted them to its levels and r²SCAN's", "program": "The DFT code and BoltzTraP2 26.3.1", "known_error": "In our only tests with gaps over 1 eV in r²SCAN, on three oxides and TiCoSb, whose gaps reach 2.2 eV, it fell short of all 14 measured coefficients, typically by a third. Our checks add no k-points between the lines that a note describes, so a value can occasionally be off by several times what they show, above all where many bands cross near an edge, as in a supercell."}, "notes": ["Each mass is that of one parabolic band with as many electrons and the same conductivity or Seebeck coefficient.", "The values without an axis are for grains of all orientations side by side. In so low a symmetry the axes are the conductivity's principal ones, which are found anew at each doping and temperature.", "While one sign of carrier conducts, the coefficient depends on how the relaxation time changes with energy, and not on its length. The second set of values has scattering in proportion to the density of states, which in doped crystals missed measurements by more, nearly always falling short, and sometimes had the wrong sign.", "The highest power factor is sought among the dopings of 10¹⁷ to 10²¹ per cm³ that give the coefficient the carriers' own sign, and leave the Fermi level within 0.5 eV of the gap.", "Doping only moves the Fermi level in the static crystal's bands, which is crude at 10²¹ per cm³. Phonon drag and polarons are left out, and whether the crystal can be so doped or so heated isn't calculated.", "The remaining notes are on the crystal's structure and ground state.", "The gap in r²SCAN is typically 20 to 30% too narrow, by our tests."], "caution": "The crystal's structure or ground state is in some doubt; see the notes after the results.", "values": {"net_doping_per_cm3": [1e+18, 1e+19, 1e+20, 1e+21], "seebeck_coefficient_microvolt_per_K": {"300 K": [-499, -313, -176, -54], "600 K": [-650, -453, -266, -99], "900 K": [-706, -508, -313, -129]}, "seebeck_coefficient_with_scattering_by_density_of_states_microvolt_per_K": {"300 K": [-377, -185, -42, -32], "600 K": [-518, -322, -148, -65], "900 K": [-608, -411, -225, -102]}, "seebeck_coefficient_by_axis_microvolt_per_K": {"best conducting": {"300 K": [-509, -323, -186, -59], "600 K": [-661, -464, -275, -105], "900 K": [-714, -516, -320, -134]}, "second": {"300 K": [-492, -305, -167, -41], "600 K": [-632, -435, -247, -73], "900 K": [-681, -483, -287, -95]}, "third": {"300 K": [-480, -293, -157, -53], "600 K": [-634, -438, -254, -106], "900 K": [-704, -506, -313, -142]}}, "conductivity_over_relaxation_time_1e18_per_ohm_m_s": {"300 K": [0.043, 0.42, 3.6, 27], "600 K": [0.032, 0.32, 3.0, 24], "900 K": [0.027, 0.27, 2.6, 22]}, "conductivity_over_relaxation_time_by_axis_1e18_per_ohm_m_s": {"best conducting": {"300 K": [0.073, 0.72, 6.5, 53], "600 K": [0.059, 0.59, 5.7, 49], "900 K": [0.052, 0.52, 5.1, 45]}, "second": {"300 K": [0.032, 0.31, 2.5, 16], "600 K": [0.021, 0.21, 2.0, 13], "900 K": [0.016, 0.16, 1.5, 11]}, "third": {"300 K": [0.025, 0.24, 1.9, 11], "600 K": [0.015, 0.15, 1.4, 10], "900 K": [0.012, 0.12, 1.2, 10]}}, "fermi_level_above_the_conduction_band_bottom_eV": {"300 K": [-0.07, -0.01, 0.07, 0.2], "600 K": [-0.23, -0.11, 0.01, 0.19], "900 K": [-0.42, -0.24, -0.06, 0.17]}, "conductivity_mass_in_electron_masses": {"300 K": [0.66, 0.67, 0.78, 1.1], "600 K": [0.88, 0.89, 0.93, 1.2], "900 K": [1.1, 1.1, 1.1, 1.3]}, "seebeck_mass_in_electron_masses": {"300 K": [1.0, 1.1, 1.7, 1.8], "600 K": [1.7, 1.7, 1.8, 1.8], "900 K": [1.7, 1.7, 1.7, 1.6]}, "highest_power_factor_over_relaxation_time_1e10_W_per_m_K2_s": {"300 K": 14, "600 K": 29, "900 K": 40}, "doping_at_that_power_factor_per_cm3": {"300 K": 3e+20, "600 K": 4e+20, "900 K": 6e+20}, "seebeck_coefficient_at_that_power_factor_microvolt_per_K": {"300 K": -124, "600 K": -161, "900 K": -173}, "gap_of_these_bands_eV": 4.04}, "structure": {"cell": {"a": 13.281, "b": 6.338, "c": 10.014, "beta": 115.09}, "sites": [["Ba", "4e", 0, 0.4436, 0.25], ["Te", "4a", 0, 0, 0], ["Te", "8f", 0.2076, 0.0958, 0.8578], ["O", "8f", 0.0853, 0.1919, 0.6641], ["O", "8f", 0.0863, 0.2267, 0.1018], ["O", "8f", 0.1039, 0.0648, 0.406], ["O", "8f", 0.1943, 0.3813, 0.907]], "relaxed_in": "r²SCAN", "starting_structure": "a guess, made by putting other elements into another crystal's structure, and relaxing or resizing it with learned potentials"}, "ground_state": {"method": "r²SCAN", "program": "dft", "energy_above_hull_meV_per_atom": 17, "magnetic_order": "none"}, "notes_on_the_results": {"notes": ["The bands are r²SCAN's, corrected by a fit to HSE06's own levels at 48 k-points. Near the edges the fit misses a point that is left out of it by about 10 meV, on average.", "The bands have a gap of 4.04 eV, against a gap of 3.21 eV in r²SCAN with spin–orbit coupling.", "Within 0.3 eV of their bottom, the conduction bands have minima at the zone-boundary point k = (1, 0, 0) (one valley), at the zone-boundary point k = (0.5, 0.5, −0.5) (2 valleys, 0.07 eV higher) and at the zone-boundary point k = (1, 0, 0) (one valley, 0.27 eV higher). Here k is in the reciprocal axes of the conventional cell. Valleys with a barrier of under 15 meV between them count as one. Where two bands cross, the interpolation can make the crossing look like a valley.", "The sums count the calculated bands' states within 1.2 eV of the band edges, with BoltzTraP2's limit on the Fermi function's argument (fd._FD_XMAX) set to 60. For the second set, our script finds the mean squared velocity at each energy in bins of 0.005 meV, on up to eight randomly shifted k-meshes.", "BoltzTraP2 interpolated the bands from 2,455 k-points that symmetry leaves distinct, and misses further points near the edges by about 1 meV. The crystal's lattice planes lie up to 9.1 Å apart, so each k-point near a band edge was put on a line of 16 across the zone, at right angles to those planes. As a check, the sums were repeated with lines of half as many, and with a Fourier series that is smoother from one line to the next, each time with other random shifts. That changes the given tables of Seebeck coefficients and conductivities by 1% or less, with a coefficient's size taken as at least 86 μV/K and at most 500.", "The remaining notes are on the crystal's structure and ground state.", "Another structure of this formula, one built by analogy in space group P4_2/m, lies 7 meV per atom below the crystal."]}, "run_times": {"this_property": ["r²SCAN+SOC single point with band energies, 8 runs (24 atoms, 30 k-points): from 24 s (bands at 24 k-points) to 92 s (bands at 63 k-points) on 16 vCPUs (Intel Xeon), summing to 8.1 min.", "Gaussian-process model of a hybrid's correction to the bands, 4 runs: 2 to 3 s each on 4 vCPUs (AMD EPYC), summing to 9 s.", "HSE06+SOC single point with band energies, 6 runs (24 atoms, 12 k-points, light settings): from 87 s to 2.4 min (both of those: bands at 6 k-points) on 32 vCPUs (Intel Xeon), summing to 11 min.", "r²SCAN+SOC single point with band energies, 30 runs (24 atoms, 30 k-points): from 56 s to 7.0 min (both of those: bands at 73 k-points) on 16 vCPUs (Intel Xeon), summing to 55 min.", "BoltzTraP2, band interpolation and Boltzmann transport, 3 runs (24 atoms, 15 bands): from 41 s (1,235 irreducible k-points) to 77 s (2,455 irreducible k-points) on 4 vCPUs (AMD EPYC), summing to 2.9 min.", "BoltzTraP2, band interpolation and search for valleys (24 atoms, 15 bands, 265 irreducible k-points): 5 s on 4 vCPUs (AMD EPYC).", "Together these used 23 vCPU-hours."]}}